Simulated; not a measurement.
{"step": "HfH(Cp)* → HfH* + (Cp)*", "abbreviations": {"Cp": "cyclopentadienyl, C5H5"}, "face": "HfN(100)", "about": "Part of a network of reactions for the thermal atomic layer deposition of HfN on itself. The slab was cut from the crystal at rev-vdW-DF2's lattice (a = 4.529 Å), and is 6.9 Å thick, with its lowest 50% of atoms held and Hf and N outermost. In rev-vdW-DF2 it had the lowest surface energy of 6 endings with the film's own formula, of 6 low-index faces that aren't polar, each in its smallest cell. In rev-vdW-DF2's tests of this slab with Cl, CO and an adatom, a finer k-mesh than the energies' moved an energy of adsorption by up to 0.02 eV (1.1%), a wider cell (where the site was the same) by 0.01 eV (0.6%), and more held layers by 0.07 eV (3.0%), where the percentages are of those energies' mean size. Its low work function can bring the program's warning of density in the vacuum, but 7.5 Å more vacuum moved the energies of NH₃, NH₂ and Br by at most 0.001 eV (0.1% of their binding). Vibrations are taken on a rigid slab, so by the reduced mass the stretch of a bond to one of its N, other than H's, can be a quarter or more too low.", "method": "Plane-wave PAW DFT in our DFT code. rev-vdW-DF2 made the structures and vibrations, from starts that learned potentials proposed, and r²SCAN+rVV10, optB88-vdW and RPBE are single points on those structures. optB88-vdW is close kin to rev-vdW-DF2, so their agreement shows little, and RPBE has no dispersion, so it binds large fragments too weakly. A star marks what is adsorbed. Each fragment is alone in its cell on a clean face, where a film that grows is crowded and rough. Energies are electronic, with no zero-point energy unless they say so. The slab is Hf40N40, with its lowest 40 atoms held, in a cell of 1.03 nm² by 25 Å, with a dipole correction. Its k-mesh is 2×2 shifted for structures and 3×3 for energies, which are extrapolated from a Gaussian smearing of 0.2 eV. Each energy had a search for lower electronic states. rev-vdW-DF2's also tested for a magnet, and the other methods have spin only where it found one. Wavenumbers are with the slab held still, so by the reduced mass the stretch of a bond to one of its atoms is too low, by up to about half where that atom is much the lighter. Reactants and products are each at their lowest found, and apart, from runs that aren't among those timed here. Atoms count as bonded within 1.22 times the sum of their covalent radii plus 0.1 Å, and hollows of different stacking aren't told apart.", "search": "The learned potential PET-MAD began 64 scans, and refined the lowest, which it also tried at 24 other places. Another learned potential climbed from 32 copies of the lowest tops. DFT tried 2 of the lowest paths, and a lower one may exist. Moves between sites and conformers are taken to be faster than the step. One calculator jumped between all these structures, which is the likely cause of any warning on its trajectory's energy.", "known_errors": ["Against 15 barriers of small molecules on Ru, Rh, Ir and NiAl, derived from measurements (three are those of functionals that match molecular beams, one of them RPBE), the mean absolute error was 0.41 eV (46% of the mean size) in rev-vdW-DF2, 0.50 (55%) in r²SCAN+rVV10, 0.35 (39%) in optB88-vdW and 0.16 (18%) in RPBE. On average rev-vdW-DF2 put the 7 from the gas 0.56 eV (77%) too low, the 5 splittings on the surface 0.29 eV (31%) too low and the 3 recombinations 0.28 eV (22%) too high. In rev-vdW-DF2, 29 differences between them of over 0.2 eV (0.87 on average) were 58% off, and 86% had the right sign. So rev-vdW-DF2 missed our pass mark (0.2 eV and 25%, with differences under 50% off and 85% right in sign). RPBE met it. Trends between faces are barely tested. No measured case had a halogen, a precursor or a large ligand, or was on Mo or a silicide.", "In all 26 whole reactions that were checked against tabulated enthalpies (of metal halides, carbonyls and RuO₄), all four methods put the way from the gaseous precursor to the film too far uphill, by a mean 1.6 to 1.9 eV a molecule (47% to 57% of the mean size). Their spread doesn't show this error, and how it's shared among the steps is unknown.", "A random 162 steps were searched again on PET-MAD alone, about three times as hard and from another seed. In rev-vdW-DF2 its top was over 0.1 eV lower (about 14% of a typical barrier) in 24, and that much higher in 11. Only 10 of the lower ones were converged saddles that lead to the products, and those were at most 0.5 eV lower.", "As a test of the program alone, VASP made r²SCAN+rVV10 single points on the same structures for 1099 steps of smaller fragments without spin. Its barriers differed from our DFT code's by a mean 0.004 eV (0.6% of their mean size), and by at most 0.03."], "outcome": "The top is a saddle that was converged on DFT's forces, with a negative curvature along its mode. DFT relaxations from its two sides gave the structures before and after it. Those could stop at 0.05 eV/Å, so either may be a shelf and no true minimum.", "top_above_the_reactants_eV": {"rev-vdW-DF2": 1.88, "r²SCAN+rVV10": 1.98, "optB88-vdW": 1.75, "RPBE": 2.12, "range": "0.37 eV, 19% of their mean size (0.23 eV without RPBE)"}, "reaction_energy_eV": {"rev-vdW-DF2": 1.29, "r²SCAN+rVV10": 1.23, "optB88-vdW": 1.17, "RPBE": 1.51, "range": "0.34 eV, 26% of their mean size (0.12 eV without RPBE)", "signs": "agree"}, "rates": {"about": "By transition-state theory, at kT/h over the highest in free energy of the top and the two sides, with no tunnelling, diffusion or count of equivalent paths. Where two fragments meet, a constant is per site, and is to be multiplied by both coverages. The adsorbate's atoms vibrate harmonically on a rigid slab, with imaginary modes and those under 50 cm⁻¹ raised to that, which understates the entropy of what is loosely bound.", "°C": [200, 300, 400], "forward": {"rev-vdW-DF2_zero_point_change_to_the_top_eV": -0.04, "rev-vdW-DF2_prefactor_over_the_top_at_300_°C_per_s": "1.1e+13", "log10_rate_constant_per_s": {"rev-vdW-DF2": [-6.7, -3.2, -0.7], "r²SCAN+rVV10": [-7.6, -4.0, -1.4], "optB88-vdW": [-5.3, -2.0, 0.2], "RPBE": [-9.2, -5.3, -2.5], "range": [3.9, 3.3, 2.7], "range_without_RPBE": [2.3, 2.0, 1.6]}}, "backward": {"rev-vdW-DF2_zero_point_change_to_the_top_eV": 0.0, "rev-vdW-DF2_prefactor_over_the_top_at_300_°C_per_s": "2.1e+12", "log10_rate_constant_per_s": {"rev-vdW-DF2": [6.0, 7.1, 7.9], "r²SCAN+rVV10": [4.5, 5.8, 6.8], "optB88-vdW": [6.1, 7.2, 8.0], "RPBE": [5.8, 7.0, 7.8], "range": [1.6, 1.4, 1.2], "range_without_RPBE": [1.6, 1.4, 1.2]}}}, "in_rev-vdW-DF2": {"apart": {"HfH(Cp)*": "Hf to 4 Hf and 1 N; C to 1 Hf; H to 1 Hf", "HfH*": "Hf to 4 Hf and 1 N; H to 1 Hf", "(Cp)*": "C to 1 Hf (×2)"}, "along_the_path": {"before": {"eV_against_the_top_on_the_structures_mesh": -1.1, "parting_Hf1–C2_Å": 2.29, "bonded": "Hf to 4 Hf and 1 N; C to 1 Hf (×2); C to 2 Hf (×3); H to 1 Hf"}, "top": {"eV_against_the_top_on_the_structures_mesh": 0.0, "parting_Hf1–C2_Å": 3.96, "bonded": "Hf to 4 Hf and 1 N; C to 1 Hf (×2); H to 1 Hf"}, "after": {"eV_against_the_top_on_the_structures_mesh": -0.36, "parting_Hf1–C2_Å": 4.97, "bonded": "Hf to 4 Hf and 1 N; C to 1 Hf (×2); H to 1 Hf"}}, "at_the_top": {"bonds_to_the_slab_Å": {"Hf1–N(s)": [2.09], "Hf1–Hf(s)": [3.05, 3.06, 3.11, 3.12], "C4–Hf(s)": [2.68], "C8–Hf(s)": [2.8], "H12–Hf(s)": [2.0]}, "own_bonds_Å": {"C2–C4": 1.43, "C4–C6": 1.42, "C6–C8": 1.42, "C2–C10": 1.41, "C8–C10": 1.43, "Hf1–H12": 1.94}, "bader_charge_e": -0.73, "bader_charges_e": {"Hf1": 0.64, "C2": -0.12, "C4": -0.23, "C6": -0.06, "C8": -0.2, "C10": -0.13}, "work_function_eV": {"clean": 2.87, "with_it": 3.36}, "d_band_centre_of_the_bonded_atoms_when_clean_eV": 1.44, "largest_move_of_a_slab_atom_Å": 0.16, "wavenumbers_cm-1": "93i 54 61 68 85 142 146 171 207 498 589 600 661 690 716 795 811 823 833 981 990 1030 1033 1094 1106 1226 1332 1342 1397 1408 1417 3045 3059 3073 3081 3095", "structure_Å": "Hf1 0.00 0.00 2.01; C2 -1.96 3.37 2.68; H3 -2.20 2.31 2.75; C4 -2.90 4.45 2.64; H5 -3.98 4.36 2.80; C6 -2.17 5.66 2.69; H7 -2.59 6.67 2.72; C8 -0.79 5.35 2.67; H9 0.02 6.07 2.83; C10 -0.67 3.93 2.70; H11 0.27 3.37 2.79; H12 -0.91 -1.70 1.90; Hf(s) 0.96 2.05 -0.05; Hf(s) 2.01 -1.03 -0.04; Hf(s) -2.09 1.05 -0.04; Hf(s) -1.09 -2.06 -0.06; N(s) -0.06 -0.02 -0.07; Hf(s) -3.10 4.06 -0.01; Hf(s) -0.08 5.05 -0.02"}}, "run_times": ["a search for a fragment's poses with the learned potential PET-MAD (92 atoms): 526 s on 16 vCPUs (Intel Xeon).", "a search for a step's saddles with the learned potential PET-MAD (92 atoms): 3,570 s on 16 vCPUs (AMD EPYC).", "rev-vdW-DF2 search for a saddle and its ends in our DFT code, with the learned potential PET-MAD choosing the steps, 2 runs (92 atoms): 2,233 to 4,952 s each on 16 vCPUs (Intel Xeon).", "rev-vdW-DF2 relaxation of a slab in our DFT code (80 atoms): 41 s on 16 vCPUs (AMD EPYC).", "rev-vdW-DF2 single point on a slab in our DFT code, with a search for lower electronic states, 3 runs (80 to 92 atoms): 50 to 690 s each on 16 vCPUs (AMD EPYC, Intel Xeon).", "r²SCAN+rVV10 single point on a slab in our DFT code, with a search for lower electronic states, 2 runs (80 to 92 atoms): 185 to 220 s each on 16 vCPUs (AMD EPYC).", "optB88-vdW single point on a slab in our DFT code, with a search for lower electronic states, 2 runs (80 to 92 atoms): 68 to 82 s each on 16 vCPUs (AMD EPYC).", "RPBE single point on a slab in our DFT code, with a search for lower electronic states, 2 runs (80 to 92 atoms): 56 to 60 s each on 16 vCPUs (AMD EPYC).", "searches for saddles and their ends with a learned potential, and not DFT (92 atoms): 39 s on one shared H100.", "rev-vdW-DF2 force constants of an adsorbate by finite differences in our DFT code, 2 runs (92 atoms): 983 to 1,357 s each on 16 vCPUs (AMD EPYC, Intel Xeon)."]}